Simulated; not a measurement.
{"material": "amorphous Al₇₂Si₁₈Y₁₀ oxide", "family": "silicate glasses and oxynitrides", "design": {"base": "Al", "second": "Si", "second_percent": 18, "third": "Y", "third_percent": 10, "fourth": null, "fourth_percent": 0, "nitrogen": 0}, "nominal_atomic_percent": {"Al": 27.8, "O": 61.39, "Si": 6.95, "Y": 3.86}, "method": "One cell of this glass, which learned potentials quenched from the melt and DFT then relaxed. One cell's values scatter about the glass's. Springs kept the hot anions from pairing. So fast a quench leaves more disorder than a real glass has, and the composition may really crystallise or unmix. VASP then calculated the cells in r²SCAN+rVV10 at one k-point, without spin. A cell counts as relaxed if no force is over 0.15 eV/Å. A learned potential proposes how the ions follow a strain or a field, and directions in which it slides are pinned. That can leave one cell's modulus a fifth too high. The moduli are Voigt's averages, an upper bound. Neighbours are counted within 1.32 times the cation's usual distance to its three nearest anions, and their means are over the cations. The mean bond length averages each kind of bond's median. The formation energy is from the elements' crystals and molecules, whose runs had their own cutoff and k-meshes, with no correction. The electrons' responses are plain r²SCAN's. The spectrum is of independent electrons on a finer mesh, with the empty bands raised by HSE06's shift. Tauc's line is fitted where α is 30,000 to 200,000 per cm, and no gap is given where it ends well below the cells' lowest transitions. The index is at 633 nm, from ε∞ in a finite field, with that spectrum's dispersion.", "check_against_measurements": {"summary": "Against measurements on dense films and bulk glasses of oxides and oxynitrides, this method's mean error, and its root-mean-square error in a change, were: density 1% low and 5% (45 cases); Young's modulus 18% low and 21% (29 cases); index 1% high and 3% (34 cases); dielectric constant κ 3% low and 37% (76 cases); Tauc gap 13% low and 23% (31 cases, and 1 with no value). Over amorphous materials of all sorts, they were 1% high and 2% for 50 bond lengths, and 1% high and 13% for 53 coordination numbers. No formation energy or thermal conductivity was compared.", "properties": {"density": {"bar": "met", "least_change_taken_as_resolved": "12%"}, "Young's modulus": {"bar": "missed, with an error in a change of 21% (23% among films), against a bar of 11% and 64% for predicting no change", "least_change_taken_as_resolved": "26%"}, "refractive index": {"bar": "missed, with an error in a change of 4.1% among films, against a bar of 3.5% and 19% for predicting no change", "least_change_taken_as_resolved": "7%"}, "dielectric constant κ": {"bar": "missed, with an error in a change of 37% (45% among films), against a bar of 15% and 90% for predicting no change", "least_change_taken_as_resolved": "45%"}, "Tauc gap": {"bar": "missed, with an error in a change of 23%, against a bar of 9% and 39% for predicting no change", "least_change_taken_as_resolved": "26%"}, "mean bond length": {"bar": "missed, with an error in a change of 2.7% among films, against a bar of 2% and 22% for predicting no change", "least_change_taken_as_resolved": "4%"}, "mean coordination number": {"bar": "missed, with an error in a change of 13% (15% among films), against a bar of 10% and 69% for predicting no change", "least_change_taken_as_resolved": "17%"}}}, "atoms_in_the_cell": {"Al": 28, "O": 62, "Si": 7, "Y": 4}, "density_g_per_cm3": 3.367, "youngs_modulus_gpa": 149.281, "mean_coordination": 4.769, "mean_bond_length_angstrom": 1.857, "formation_energy_ev_per_atom": -3.228, "static_dielectric_constant": 9.726, "refractive_index": 1.694, "tauc_gap_ev": 5.944, "bulk_modulus_gpa": 110.435, "shear_modulus_gpa": 58.555, "electronic_dielectric_constant": 2.825, "hse06_gap_between_levels_at_gamma_ev": 5.35, "failures": [], "structure_from_the_learned_potential": {"cubic_cell_side_angstrom": 10.435, "positions_angstrom": {"Al": [[5.956, 7.786, 9.197], [5.931, 2.367, 7.188], [6.161, 0.764, 2.339], [8.617, 0.339, 6.734], [8.133, 1.868, 3.929], [1.126, 8.973, 5.55], [3.042, 4.321, 2.957], [0.254, 1.817, 9.173], [9.571, 2.861, 6.752], [3.156, 1.986, 8.108], [1.662, 6.49, 5.104], [3.031, 1.385, 2.458], [10.11, 5.82, 2.833], [9.104, 1.164, 1.338], [10.035, 9.857, 3.184], [8.859, 7.69, 8.563], [3.686, 9.0, 4.087], [7.636, 5.538, 7.611], [3.598, 6.445, 7.292], [4.804, 6.167, 1.095], [8.975, 8.04, 5.48], [9.232, 5.276, 0.028], [7.355, 0.053, 9.145], [4.069, 1.674, 5.117], [7.933, 2.839, 9.258], [5.091, 4.576, 8.945], [1.972, 3.325, 5.313], [1.148, 9.561, 0.456]], "O": [[9.54, 3.152, 8.557], [4.668, 2.84, 8.354], [9.06, 5.829, 8.808], [6.293, 9.657, 1.629], [4.783, 4.436, 3.458], [6.025, 6.183, 8.32], [5.178, 4.618, 0.285], [1.921, 6.148, 6.835], [0.62, 3.618, 6.317], [9.169, 6.297, 1.442], [1.762, 2.682, 8.871], [6.823, 3.872, 8.193], [7.646, 7.784, 9.889], [2.671, 8.03, 5.134], [9.898, 9.519, 6.284], [0.092, 8.152, 8.583], [2.555, 8.959, 9.752], [0.521, 4.688, 0.082], [1.213, 7.898, 1.078], [8.162, 1.241, 10.185], [8.194, 7.182, 6.905], [1.687, 9.572, 7.231], [5.338, 8.899, 4.663], [5.36, 3.147, 5.595], [8.609, 1.804, 5.661], [3.992, 8.127, 7.737], [2.294, 0.242, 1.342], [0.212, 7.426, 5.474], [5.894, 9.6, 9.225], [0.532, 0.075, 9.471], [2.932, 2.606, 3.903], [2.895, 2.2, 6.349], [7.49, 1.892, 2.068], [7.859, 3.631, 3.836], [6.292, 6.239, 2.058], [8.054, 3.979, 0.21], [3.149, 5.873, 1.845], [8.548, 4.413, 6.364], [1.081, 9.814, 4.036], [3.686, 0.348, 3.947], [10.169, 1.093, 7.52], [4.848, 7.565, 0.102], [7.445, 9.664, 6.004], [3.432, 8.31, 2.48], [4.691, 1.477, 1.75], [1.172, 6.699, 3.238], [7.282, 1.412, 7.908], [5.269, 0.792, 6.189], [9.012, 5.961, 4.189], [2.332, 3.198, 1.648], [9.52, 1.136, 3.156], [4.294, 5.603, 5.929], [0.08, 4.129, 2.55], [3.472, 5.272, 8.624], [6.617, 0.774, 4.065], [2.18, 4.855, 4.455], [0.02, 2.198, 0.618], [3.61, 0.361, 8.468], [9.86, 9.896, 1.369], [6.637, 5.486, 5.137], [8.799, 8.672, 3.741], [8.674, 9.678, 8.322]], "Si": [[6.125, 10.133, 5.265], [2.22, 7.269, 2.108], [0.781, 3.531, 1.227], [2.996, 9.314, 8.25], [8.097, 4.852, 4.861], [0.076, 9.711, 8.025], [5.214, 4.714, 5.024]], "Y": [[4.285, 9.718, 0.512], [1.2, 4.824, 8.328], [6.615, 4.034, 1.858], [7.642, 7.924, 1.795]]}}, "structure_relaxed_by_dft": {"cubic_cell_side_angstrom": 10.429, "positions_angstrom": {"Al": [[5.946, 7.778, 9.19], [5.934, 2.358, 7.181], [6.15, 0.785, 2.326], [8.61, 0.343, 6.727], [8.124, 1.872, 3.925], [1.125, 8.975, 5.541], [3.048, 4.313, 2.955], [0.264, 1.82, 9.178], [9.581, 2.857, 6.747], [3.16, 1.989, 8.114], [1.662, 6.487, 5.105], [3.007, 1.375, 2.464], [10.097, 5.821, 2.84], [9.08, 1.16, 1.329], [10.027, 9.85, 3.172], [8.852, 7.694, 8.556], [3.687, 8.987, 4.075], [7.634, 5.535, 7.611], [3.603, 6.429, 7.29], [4.796, 6.167, 1.098], [8.966, 8.043, 5.475], [9.229, 5.277, 0.028], [7.343, 0.045, 9.134], [4.071, 1.662, 5.116], [7.934, 2.837, 9.249], [5.099, 4.563, 8.947], [1.994, 3.339, 5.324], [1.134, 9.544, 0.448]], "O": [[9.541, 3.145, 8.552], [4.68, 2.826, 8.362], [9.052, 5.833, 8.805], [6.305, 9.673, 1.606], [4.792, 4.429, 3.45], [6.026, 6.176, 8.321], [5.186, 4.617, 0.296], [1.922, 6.146, 6.834], [0.637, 3.621, 6.32], [9.145, 6.28, 1.45], [1.773, 2.684, 8.885], [6.824, 3.867, 8.185], [7.639, 7.793, 9.88], [2.667, 8.027, 5.121], [9.897, 9.519, 6.278], [0.093, 8.158, 8.585], [2.546, 8.946, 9.743], [0.522, 4.69, 0.094], [1.199, 7.874, 1.06], [8.139, 1.24, 10.175], [8.191, 7.181, 6.901], [1.689, 9.562, 7.219], [5.338, 8.884, 4.646], [5.369, 3.129, 5.587], [8.622, 1.804, 5.65], [3.99, 8.112, 7.728], [2.271, 0.232, 1.344], [0.211, 7.427, 5.465], [5.878, 9.587, 9.2], [0.529, 0.08, 9.47], [2.939, 2.606, 3.912], [2.911, 2.209, 6.356], [7.477, 1.913, 2.061], [7.86, 3.631, 3.85], [6.279, 6.268, 2.064], [8.059, 3.975, 0.204], [3.142, 5.86, 1.844], [8.559, 4.412, 6.375], [1.074, 9.827, 4.032], [3.675, 0.34, 3.952], [10.168, 1.089, 7.521], [4.832, 7.556, 0.095], [7.456, 9.653, 5.979], [3.424, 8.3, 2.469], [4.66, 1.455, 1.75], [1.163, 6.701, 3.237], [7.289, 1.405, 7.887], [5.268, 0.776, 6.186], [9.001, 5.968, 4.195], [2.318, 3.188, 1.66], [9.493, 1.122, 3.138], [4.286, 5.576, 5.933], [0.061, 4.124, 2.562], [3.479, 5.253, 8.62], [6.61, 0.78, 4.055], [2.185, 4.86, 4.448], [0.002, 2.198, 0.62], [3.598, 0.358, 8.462], [9.838, 9.878, 1.356], [6.633, 5.476, 5.158], [8.797, 8.664, 3.731], [8.665, 9.67, 8.309]], "Si": [[6.126, 10.12, 5.25], [2.211, 7.258, 2.098], [0.768, 3.525, 1.239], [2.993, 9.3, 8.24], [8.098, 4.854, 4.876], [0.075, 9.72, 8.015], [5.214, 4.698, 5.021]], "Y": [[4.274, 9.724, 0.51], [1.21, 4.832, 8.337], [6.65, 4.079, 1.866], [7.644, 7.939, 1.786]]}}, "run_times": ["melt and quench on the learned potential PET-MAD-S 1.6 (with VASP's single points, to correct its pressure), 6 runs (101 atoms): 6,396 to 10,352 s each on 4 vCPUs (AMD EPYC).", "r²SCAN+rVV10 relaxation in VASP, 6 runs (101 atoms): 193 to 562 s each on 16 vCPUs (AMD EPYC, Intel Xeon).", "r²SCAN response to a field in VASP, 4 runs (101 atoms): 478 to 968 s each on 16 vCPUs (AMD EPYC, Intel Xeon).", "r²SCAN+rVV10 force constants in VASP, 4 runs (101 atoms): 364 to 663 s each on 16 vCPUs (AMD EPYC).", "r²SCAN+rVV10 elastic constants in VASP, 6 runs (101 atoms): 318 to 957 s each on 16 vCPUs (AMD EPYC, Intel Xeon).", "HSE06 levels in VASP, 4 runs (101 atoms): 87 to 230 s each on 16 vCPUs (AMD EPYC, Intel Xeon).", "r²SCAN optical spectrum in VASP, 4 runs (101 atoms): 315 to 753 s each on 16 vCPUs (AMD EPYC)."]}